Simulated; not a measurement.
{"formula": "GdMnGe", "space_group": "Pnma", "property": "electric field gradients and quadrupole couplings", "method": {"name": "r²SCAN", "program": "dft", "known_error": "In our tests on 74 crystals, none a known magnet or with a U, 83 quadrupole couplings lay typically 10% from the measured ones, but small ones can be far off, and in four salts with nearly degenerate d orbitals Fe's Mössbauer splittings were mostly 1.6 to 3 times too large."}, "notes": ["The gradients are for atoms at rest. Vzz is the tensor's principal value of largest size. A coupling is the size of eQVzz/h, for the isotope's tabulated quadrupole moment Q (Stone, IAEA, INDC(NDS)-0833, 2021).", "Spin–orbit coupling is left out, which can move the gradients at and beside Gd. In our tests it moved some heavy elements' by next to nothing, and Bi's in Bi₂Se₃ by over half.", "The gradient at Gd is less sure than the known error says: in our tests on three metals, Gd's was 0.4 to 1.6 times the measured one.", "The remaining notes are on the crystal's structure and ground state.", "A real form can lie above another if it is made at high pressure or temperature. DFT can also misrank two forms, as r²SCAN puts rutile above anatase, and hcp Co above bcc.", "A non-collinear magnetic order, of which none was calculated, may be lower.", "r²SCAN can give a metal moments that are too large, or that the real one lacks, and can choose the wrong order.", "r²SCAN's large moments on Mn made several metals' volumes over 5% too large in our tests."], "caution": "Some of these results are doubtful; see the notes after them.", "values": {"sites": {"Gd": {"Vzz_1e21_V_per_m2": 5.47, "asymmetry": 0.32, "isotope": "155Gd", "quadrupole_coupling_size_MHz": 168, "highest_NQR_line_MHz": 85.5}, "Mn": {"Vzz_1e21_V_per_m2": -1.87, "asymmetry": 0.73, "Vzz_axis": "at 61° to its shortest bond (to Ge)", "isotope": "55Mn", "quadrupole_coupling_size_MHz": 14.9, "highest_NQR_line_MHz": 4.12}, "Ge": {"Vzz_1e21_V_per_m2": 5.62, "asymmetry": 0.28, "isotope": "73Ge", "quadrupole_coupling_size_MHz": 26.6, "highest_NQR_line_MHz": 4.41}}}, "structure": {"cell": {"a": 7.196, "b": 4.183, "c": 8.15}, "sites": [["Gd", "4c", 0.0194, 0.25, 0.1746], ["Mn", "4c", 0.1403, 0.25, 0.5586], ["Ge", "4c", 0.2794, 0.25, 0.8806]], "relaxed_in": "r²SCAN", "starting_structure": "a measured one from the Crystallography Open Database"}, "ground_state": {"method": "r²SCAN", "program": "dft", "energy_above_hull_meV_per_atom": 10, "magnetic_order": "antiferromagnetic"}, "notes_on_the_results": {"notes": ["By Löwdin's projections, Mn's d orbitals hold 5.48 electrons, and dxy + dx²−y² − (dxz + dyz)/2 − dz² is −0.03, with z along the axis of Vzz. These counts move charge from anions to cations, so they compare only between sites with like neighbours, and to about 0.03 electron. A positive imbalance makes Vzz more positive, but uneven p orbitals, which aren't counted, often outweigh it.", "At Gd and Ge, a coarser mesh of k-points may change the gradient by up to a quarter, or by 0.04 × 10²¹ V/m² where it is small.", "The gradients are those of the magnetic state, whose order, uneven filling of the orbitals or slight distortion can give a site a gradient or an asymmetry that the structure's symmetry forbids. Where it makes a site's atoms differ, the largest is given. Vzz runs from −1.87 to −1.66 at Mn, from −4.42 to +5.47 at Gd and from +5.25 to +5.62 at Ge. An NQR line leaves out the hyperfine field of that order, which would split it.", "The remaining notes are on the crystal's structure and ground state.", "The crystal lies 10 meV per atom above another structure of this formula, one built by analogy with a form of GdMnSi, in space group P4/nmm.", "In its magnetic order, a distortion shifts atoms by up to 0.01 Å, which is averaged out in the structure that is given."]}, "run_times": {"this_property": ["r²SCAN single point with electric field gradients, 2 runs (24 atoms, spin-polarised): 4.2 min (180 k-points) and 13 min (396 k-points) on 16 vCPUs (AMD EPYC).", "r²SCAN single point (24 atoms, 180 k-points, spin-polarised): 5.3 min on 16 vCPUs (AMD EPYC).", "Together these used 6.1 vCPU-hours."]}}